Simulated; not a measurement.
{"formula": "Y4GeO8", "space_group": "Pnma", "property": "point defect", "of": {"defect": "F on O's site", "site": ["O", "4c", 0.1214, 0.25, 0.7764]}, "method": {"name": "r²SCAN supercell at one k-point, searched from several starting structures in PBEsol, corrected for its size, and set against HSE06's band edges", "program": "VASP 6.6.1, with our DFT code for the band edges and the permittivity, and pydefect 0.10.1 for the correction"}, "notes": ["A charge more negative than −1 would be unusual for this defect, and isn't counted. Its last electrons may be trapped on the host's atoms beside it. Whether a charge more negative than +1 is stable isn't known, since that turns on an energy that this method can't give.", "The remaining notes are on the crystal's structure and ground state.", "The gap in r²SCAN is typically 20 to 30% too narrow, by our tests."], "caution": "Some of these results are doubtful; see the notes after them.", "structure": {"cell": {"a": 18.201, "b": 7.098, "c": 5.438}, "sites": [["Y", "4c", 0.0202, 0.25, 0.0251], ["Y", "4c", 0.2157, 0.25, 0.0289], ["Y", "8d", 0.0975, 0.0067, 0.531], ["Ge", "4c", 0.3205, 0.25, 0.491], ["O", "4c", 0.1215, 0.25, 0.2767], ["O", "4c", 0.1214, 0.25, 0.7764], ["O", "4c", 0.3356, 0.25, 0.8132], ["O", "4c", 0.4016, 0.25, 0.3114], ["O", "8d", 0.0095, 0.5258, 0.2575], ["O", "8d", 0.2261, 0.5557, 0.8645]], "relaxed_in": "r²SCAN", "starting_structure": "a guess, made by putting other elements into another crystal's structure, and relaxing or resizing it with learned potentials"}, "values": {"host_band_gap_eV": 5.0, "stable_charges": [1], "further_charges_may_be_stable": true, "transition_levels": [], "formation_energy_with_fermi_level_at_valence_band_top_eV": {"+1": -2.26}, "formation_energy_with_fermi_level_in_mid_gap_eV": 0.24, "growth_for_these_energies": {"favours_the_defect": "most", "chemical_potentials_from_elements_at_0_K_eV": {"F": -4.44, "O": -3.01}, "in_equilibrium_with": ["elemental Ge", "solid YOF from the Materials Project"]}}, "ground_state": {"method": "r²SCAN", "program": "our DFT code", "energy_above_hull_meV_per_atom": 0, "magnetic_order": "none"}, "notes_on_the_results": {"notes": ["Charges from +1 to −3 were calculated, in a supercell of 104 atoms whose images lie 8.9 Å apart. There, at one mean-value k-point, away from Γ, VASP relaxed 21 defect structures with PBEsol, and then, with r²SCAN, the best at each charge that the defect held. A relaxation stops, often at its first step in the second functional, once it is predicted to gain under 4 meV more in the first or 8 meV in the second, and that gain is counted. One that runs out of steps may have up to 50 meV left. The size correction (after Kumagai and Oba) uses a static permittivity of 11.3 to 15.3 by axis. Of three sites it is on the one that is lowest at a charge of +1, by 0.02 and 0.99 eV in PBEsol. Its other charges were started only there, and on another site its levels may differ. Of the six sites that O has, only three were calculated.", "Aligned by the mean electrostatic potential, HSE06's valence-band top lies 0.72 eV below r²SCAN's, and its conduction-band bottom 0.29 eV above r²SCAN's, whose gap is 3.99 eV with the supercell's settings. Unless it is said below, a deep level stays put while those edges move, so its depth changes by that edge's shift.", "At a charge of +1, it has 4 Y at 2.34 to 2.40 Å and 6 O at 2.66 to 2.85 Å, where O had 4 Y at 2.20 to 2.29 Å and 6 O at 2.72 to 2.93 Å. At a charge of −3, it has 4 Y at 2.29 to 2.43 Å and 6 O at 2.63 to 2.75 Å, where O had 4 Y at 2.20 to 2.29 Å and 4 O at 2.72 to 2.87 Å.", "At a charge of −1 it or the atoms near it can rearrange, but the best such structure that was found misses being stable by 0.16 eV where it comes nearest: it has 4 Y at 2.31 to 2.50 Å and 4 O at 2.64 to 2.81 Å, where O had 4 Y at 2.20 to 2.29 Å and 4 O at 2.72 to 2.93 Å.", "These numbers aren't settled, and are only for information. With the Fermi level at the valence-band top, the formation energy came out at 1.85 eV at a charge of 0, 5.02 eV at −1, 9.00 eV at −2 and 11.98 eV at −3. Counted from the valence-band top, the runs put the level (+1/−3) at 3.56 eV.", "F₂ and O₂ are taken as no richer than at 1000 K and 1 bar, and all else is at 0 K. With the Fermi level less than 2.26 eV above the valence-band top its energy is below zero, so it would form until it had pushed the Fermi level back.", "Only the nearest neighbours are listed, so longer bonds may be left out. HSE06 often makes so wide a gap too narrow, by a few tenths of an eV or, in the widest, by over 2 eV, so levels may lie further from one edge or both than is given, and one just inside the true gap may be missed. The edges' error also passes into the formation energies of charged states, and of those with a shallow or localised carrier."], "on_the_method": {"known_error": "Twenty donors' levels were 0.15 eV from measured ones on average, but the seven deeper than 0.1 eV were 0.4 off and the worst 1.4; formation energies were 0.5 eV off for Schottky and Frenkel pairs, nearly all in halides, and a like calculation of neutral oxygen vacancies was 0.8 eV off."}}, "run_times": {"this_property": ["Our DFT code, r²SCAN single point (52 atoms, 16 k-points): 28 s on 4 vCPUs (Intel Xeon).", "Our DFT code, HSE06 single point with band energies (52 atoms, 12 k-points, bands at 1 k-point): 2.0 min on 32 vCPUs (AMD EPYC).", "Our DFT code, r²SCAN single point with band energies (52 atoms, 24 k-points, bands at 4 k-points): 14 s on 16 vCPUs (AMD EPYC).", "Our DFT code, r²SCAN DFPT Γ-point phonons, permittivity and Born charges with their ground state (52 atoms, 16 k-points, further k-points of its own for the field's response): 5.3 min on 16 vCPUs (Intel Xeon).", "pydefect, finite-size charge corrections, 22 runs: 2 to 8 s each on 4 vCPUs, summing to 74 s.", "Its runs, timed or not, include those on the perfect crystal, and any on an element, but not those behind its hull of competing phases."]}}